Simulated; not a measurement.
{"formula": "Ga6Cr4Se15", "space_group": "Cm", "property": "effective masses", "method": {"name": "r²SCAN without spin–orbit coupling or phonons, as the bare bands' conductivity masses, averaged over each edge's carriers at 300 K", "program": "The DFT code and BoltzTraP2 26.3.1"}, "notes": ["A carrier's mass is the harmonic mean over directions.", "The distance to the next band is the least at one k-point, among the states within 0.1 eV of the edge.", "A density-of-states mass is that of one band with both spins which would hold as many carriers.", "The moments are held in their order, which a real crystal may have lost at 300 K. Another order, even of nearly the same energy, can halve or double a heavy mass.", "Coordinates of k are in the reciprocal axes of the conventional cell.", "The remaining notes are on the crystal's structure and ground state.", "r²SCAN can choose the wrong magnetic order, or give one to a crystal that really has none."], "caution": "Some of these results are doubtful; see the notes after them.", "values": {"electron_mass_mₑ": 7.3, "electron_masses_by_direction_mₑ": {"at 9° from [101]": 4.2, "along b": 8.9, "at 23° from a": 17}, "electron_density_of_states_mass_mₑ": 7.0, "effective_density_of_conduction_states_at_300_K_per_cm3": 4.7e+20, "conduction_bottom_at": "zone-boundary point k = (0.5, 0.5, 0)", "distance_to_the_next_conduction_band_of_its_spin_eV": 0.25, "distance_to_the_conduction_bottom_of_the_other_spin_eV": 0.9, "hole_mass_mₑ": 2.0, "hole_masses_by_direction_mₑ": {"at 3° from a": 0.93, "along b": 3.1, "at 3° from the normal to the ab plane": 8.6}, "hole_density_of_states_mass_mₑ": 1.4, "effective_density_of_valence_states_at_300_K_per_cm3": 4e+19, "valence_top_at": "zone-boundary point k = (0, 1, 0)", "distance_to_the_next_valence_band_of_its_spin_eV": 0.11, "distance_to_the_valence_top_of_the_other_spin_eV": 0.27}, "structure": {"cell": {"a": 6.657, "b": 11.403, "c": 15.801, "beta": 100.17}, "sites": [["Ga", "4b", 0, 0.1583, 0], ["Ga", "4b", 0.0209, 0.3326, 0.4785], ["Ga", "4b", 0.2587, 0.169, 0.7964], ["Cr", "2a", 0.2769, 0, 0.2399], ["Cr", "2a", 0.3853, 0, 0.6363], ["Cr", "4b", 0.2784, 0.3428, 0.2388], ["Se", "2a", 0.0916, 0, 0.7243], ["Se", "2a", 0.5706, 0, 0.1545], ["Se", "2a", 0.6869, 0, 0.5528], ["Se", "2a", 0.8092, 0, 0.9378], ["Se", "2a", 0.98, 0, 0.3233], ["Se", "4b", 0.0764, 0.1679, 0.1558], ["Se", "4b", 0.0752, 0.3472, 0.7488], ["Se", "4b", 0.1977, 0.1496, 0.5211], ["Se", "4b", 0.3306, 0.1572, 0.9533], ["Se", "4b", 0.4815, 0.1679, 0.323]], "relaxed_in": "r²SCAN", "starting_structure": "a calculated one from the Alexandria database"}, "ground_state": {"method": "r²SCAN", "program": "dft", "energy_above_hull_meV_per_atom": 66, "magnetic_order": "ferromagnetic", "kind_of_order_is_decided_in_this_method": false}, "notes_on_the_results": {"notes": ["HSE06 puts the valence top at Γ, so the holes' masses may differ from these.", "The gap of these bands, 0.21 eV, is well under HSE06's, 0.69, but HSE06 can overstate the gaps of such compounds, so either may be the nearer.", "The real crystal may be a metal, without these band edges.", "The remaining notes are on the crystal's structure and ground state.", "The magnetic order is undecided, since the lowest states are too close to rank with confidence.", "Calculated moments can open a gap as narrow as this crystal's in one that is really a metal, as r²SCAN's do in TaSe₂, though a real gap may also be wider."], "on_the_method": {"known_error": "We have no test on magnets or on bands as narrow as its electrons', whose masses depend strongly on the functional, and whose real carriers often hop as small polarons."}}, "run_times": {"this_property": ["r²SCAN single point with band energies, 5 runs (25 atoms, 72 k-points, spin-polarised): from 3.0 min (bands at 32 k-points) to 16 min (bands at 320 k-points) on 16 vCPUs, summing to 44 min.", "BoltzTraP2, band interpolation and Boltzmann transport (25 atoms, 8 bands, 481 irreducible k-points): 5 s on 4 vCPUs (AMD EPYC).", "Together these used 12 vCPU-hours."]}}